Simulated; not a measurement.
{"formula": "Ni3P2", "space_group": "C2/m", "property": "surface energy and work function", "of": {"face": "(0 0 1)", "termination": "NiP, with Ni at 1.23 Å beneath it as cut"}, "method": {"name": "r²SCAN on a slab", "program": "dft", "known_error": "In our r²SCAN tests, work functions were 0.2 eV too low on average and up to 0.7 (37 faces of 16 crystals), and five elements' mean surface energies within 21% of measurement; compounds' are untested."}, "notes": ["The slab has no spin, so any moment that Ni would take up at the face is left out.", "The surface stress is rough: in our test on one face of a metal, it went from 0.8 to 1.9 N/m with the mesh and the thickness.", "The cut breaks 15.5 Ni–Ni (2.79 Å), 15.5 Ni–P (2.26 Å) and 7.8 P–P (2.50 Å) bonds per nm², for the two new faces together.", "The slab is bare and stoichiometric. A learned potential (PET-OMat) chose its cut and starting positions, from which r²SCAN relaxed it. A reconstruction may have been missed, and no other thickness was tried."], "structure": {"cell": {"a": 7.399, "b": 3.484, "c": 4.537, "beta": 91.31}, "sites": [["Ni", "2a", 0, 0, 0], ["Ni", "4i", 0.2909, 0, 0.732], ["P", "4i", 0.4012, 0, 0.2724]], "relaxed_in": "r²SCAN", "starting_structure": "a calculated one from the Alexandria database", "slab": {"atoms": 15, "thickness_A": 13.6, "surface_cell": {"a": 3.48, "b": 4.09, "gamma": 115.2}}}, "values": {"surface_energy_J_per_m2": 0.81, "work_function_eV": 5.21, "tensile_surface_stress_averaged_over_directions_N_per_m": 1.5, "outer_atoms_move_out_from_slab_middle_A": {"Ni": -0.26, "P": 0.06}}, "ground_state": {"method": "r²SCAN", "program": "dft", "energy_above_hull_meV_per_atom": 73, "magnetic_order": "none"}, "run_times": {"this_property": ["The learned potential PET-OMat, first guess at the structure, which DFT may not use (5 atoms): 11 s on 4 vCPUs (AMD EPYC).", "The learned potential PET-OMat, screening and relaxations of candidate slabs, 4 runs (at most 112 atoms): from 24 s (1 face) to 3.9 min (14 faces) on 16 vCPUs (AMD EPYC), summing to 6.5 min.", "r²SCAN relaxation in a fixed cell, 3 runs (cell with vacuum): from 17 s (15 atoms, 121 k-points, 5 steps) to 56 s (40 atoms, 44 k-points, 6 steps) on 16 vCPUs, summing to 2.1 min.", "r²SCAN single point, 6 runs: from 13 s (5 atoms, 3,840 k-points) to 92 s (30 atoms, 144 k-points, cell with vacuum) on 16 vCPUs, summing to 3.4 min.", "Together these used 3.2 vCPU-hours.", "These runs were for 3 cuts of its faces together."]}}